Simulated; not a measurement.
{"formula": "CuCoS4", "space_group": "P2_1/c", "property": "magnetic ground state among collinear orders", "method": {"name": "r²SCAN", "program": "dft", "known_error": "On metals of V to Ni other than oxides and halides in our tests, it told rightly whether a magnet has a net moment or is an antiferromagnet in 82 of 96, made strong magnets' net moments 14% too large on average, and gave moments to 13 of 22 that have no magnetic order. Its competing phases and elements may have used any of our builds. Put on one zero, their energies agreed within 0.13 meV per atom in nine of ten, but about one magnetic run in fifty ended in another state."}, "notes": ["The moments are spins alone, and a site's is that within a sphere whose radius is about 0.4 of its atom's shortest bond.", "A label such as S1 counts that element's sites, in the structure's order.", "The polarisation is averaged over about 0.1 eV.", "Moments that are too large can reverse the polarisation's sign, as they do in iron.", "In our tests r²SCAN made most magnetic metals' net moments too large, a few by over half. A weak moment can be several times too large, and even a large one may not be real.", "Without a U, r²SCAN can turn an insulating sulfide or selenide with moments into a metal, as r²SCAN did GaV₄S₈ in our tests, though most such metals had no gap in HSE06 either."], "caution": "Some of these results are doubtful; see the notes after them.", "values": {"magnetic_order": "ferromagnetic", "kind_of_order_is_decided_in_this_method": false, "net_moment_μB_per_formula_unit": 0.42, "magnetisation_T": 0.054, "site_moments_μB": {"Cu": -0.11, "Co": 0.78, "S1": -0.03, "S2": -0.04}, "spin_polarisation_at_fermi_level_percent": 57, "list_of_orders": [{"order": "parallel spins", "energy_meV_per_magnetic_atom": 0}, {"order": "spins opposed in all of the Co–Co pairs at 3.96 Å, none at 5.59 Å and none at 5.75 Å (1.0 μB on Co)", "energy_meV_per_magnetic_atom": 6.2}, {"order": "spins opposed in half of the Co–Co pairs at 3.96 Å, all at 5.59 Å and none at 5.75 Å", "energy_meV_per_magnetic_atom": 13.0}, {"order": "spins opposed in half of the Co–Co pairs at 3.96 Å, none at 5.59 Å and none at 5.75 Å", "energy_meV_per_magnetic_atom": 14.5}]}, "structure": {"cell": {"a": 5.747, "b": 5.586, "c": 5.602, "beta": 91.03}, "sites": [["Cu", "2a", 0, 0, 0], ["Co", "2d", 0.5, 0, 0.5], ["S", "4e", 0.1129, 0.0987, 0.3998], ["S", "4e", 0.4083, 0.6153, 0.3843]], "relaxed_in": "r²SCAN", "starting_structure": "a calculated one from the Materials Project"}, "ground_state": {"method": "r²SCAN", "program": "dft", "energy_above_hull_meV_per_atom": 35}, "notes_on_the_results": {"notes": ["By their coarse meshes of k-points, the list's energies can be several meV off.", "The magnetic order is undecided, since the lowest states are too close to rank with confidence. One of them has opposed spins and no net moment, and the values are for another.", "This is the lowest state found from 16 collinear starts. The list's distances and energies, per Co, are from rougher runs with fewer k-points, on the structure relaxed from parallel spins. With the two compared states relaxed and with the full k-points, the best other state lies 2.8 meV per Co higher. The list leaves out further states, from +23 up."]}}